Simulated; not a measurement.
{"reaction": "[Fe(NO₃)(H₂O)₅]²⁺ + NO₃⁻ ⇌ [Fe(NO₃)₂(H₂O)₄]⁺ + H₂O", "what": "Binding of NO₃⁻, to give Fe(III) with 2 × nitrate, at a net charge of +1", "ligand": {"name": "nitrate", "as_a_neutral_molecule": "HNO₃", "SMILES_without_its_movable_protons,_and_with_its_donors_numbered": "[O-:1][N+]([O-:2])=[O:3]"}, "about": "An equilibrium in water at 25 °C and infinite dilution, of the sort that decides what wet etches, cleans and polishes dissolve and keep in solution. A complex here has one central atom, and is given in its lowest form found, with whatever number of bound waters that has. Ions and ligands are crossed to fill series, so many of these species would really precipitate, polymerise or react further, or form too slowly to be seen, and none of that is considered.", "series": ["Binding of NO₃⁻, to give M(III) with 2 × nitrate, at a net charge of +1", "Binding of L, with a charge of −1, to give Fe(III) with 2 × L, at a net charge of +1", "Binding of NO₃⁻, to give Fe(III) with n × nitrate, at a net charge of +3 − n"], "method": {"solvent": "There are two models of the water, both inside a continuum. The fuller one gives each solute 12 explicit outer waters, beyond any that are bound to its centre. The other has no outer waters. The continuum has no hydrogen bonds, and hydrates small or highly charged ions too weakly, so without outer waters a reaction that neutralises charge is often too favourable by many powers of ten.", "structures": "The learned potential OrbMol-v2, with a cheap continuum and corrections from DFT, searched the number of bound waters, the donors, the protons' places, the shape and the conformation. The lowest forms were then relaxed in B3LYP-D4 by PySCF, in C-PCM water with SMD's radii, with def2-SVP on H to F, def2-TZVP on heavier atoms (less the main groups' f functions), and diffuse functions on N, chalcogens and halogens. They were ranked by their free energy in ωB97M-V, the main method, less 8 kJ/mol for each bound water, which is our estimate of its gain from outer waters. The lowest was given outer waters, as were any close second and any likely form with one or two more bound waters, which may last only among outer ones. The lowest of those was then taken, by that method and the potential's vibrations, or by DFT's own where those were in doubt. It's used in every method. The model with no outer waters uses the form from which that cluster was begun, which needn't be its own lowest. Except under its clusters, a species is described below as it is with no outer waters.", "outer_waters": "The learned potential searched about 250 arrangements of the outer waters on that form, and B3LYP-D4 relaxed the whole of the likeliest cluster in which the solute keeps its protons and ligands. Its vibrations are from one-sided differences of DFT's forces, less the potential's estimate of their anharmonic error. A solute X has the chemical potential of X(H₂O)₁₂, less that of (H₂O)₁₂ at a twelfth of the liquid's concentration. One minimum so stands for the liquid's many arrangements. Bound waters may come off as it relaxes, which leaves more than 12 outer ones, and those further ones are subtracted at water's own chemical potential. The solute's conformation isn't searched again among the waters, so it may keep an inner hydrogen bond that they would really open. A free ligand, or an ion with only water's ligands, usually has the mean of two or three independent searches. Any CCSD(T) value with outer waters is ωB97M-V's, plus what CCSD(T) changes in the reaction without them, in which each proton is for this counted as H₃O⁺ less H₂O. There is none if a species has another form among the waters.", "free_energies": "All methods share the terms for nuclear motion: a rigid rotor with B3LYP-D4's unscaled harmonic vibrations, from differences of its forces, with Grimme's free-rotor entropy for modes under about 100 cm⁻¹. Small imaginary wavenumbers, which waters' nearly free turns often give, count as real. The terms include the spin's multiplicity and the symmetry number, which for a complex and its clusters is that of its donors on the nearest ideal polyhedron, halved if it's chiral and its ligand isn't. A linear complex has the whole molecule's, if that is larger. Other forms, conformers and orbital degeneracy aren't counted. Solutes are at 1 mol/L, and water is the pure liquid.", "stand_ins": "So it searched again, with a closed-shell element standing in for the centre, for the forms of [Fe(NO₃)(H₂O)₅]²⁺, and for the forms of [Fe(NO₃)₂(H₂O)₄]⁺. DFT relaxed both results with the real element, and the second was taken if it was clearly lower or a new form.", "energies": "Final energies are single points by PySCF, in the def2-TZVPD basis with density fitting, in SMD's continuum of water at 25 °C, with SMD18's radii for Br and I and at least 2 Å for each metal. Elements past Kr have def2's scalar-relativistic core potentials, and there is no other relativity, no spin–orbit coupling and no counterpoise correction. The second continuum is C-PCM, with 1.2 times the van der Waals radii (1.32 Å for H, and at least 2.4 Å for metals) and no surface tensions. The values in a vacuum are on the same structures. There most ions with two or more negative charges don't bind their last electrons, which only the basis holds in. Open shells are unrestricted. Several fillings of the centre's open shell were tried where its levels lie close.", "water": "With outer waters, a water molecule's chemical potential is the step from (H₂O)₁₂ to (H₂O)₁₃, by the means of about 16 searches of each. Without them, it's that of one molecule in the continuum, at 55.34 mol/L.", "properties": "Charges, spins and Wiberg's bond orders are of ωB97M-V's orbitals in SMD, in intrinsic atomic orbitals that are built on the free atoms' Hartree–Fock orbitals. The frontier levels are that calculation's too, where the lowest empty one is often a diffuse state, and the dipole is about the centre of mass.", "tests": "Of 464 species that were searched again with twice the starts, 13 came out over 14 kJ/mol lower with outer waters, which is 2.5 powers of ten in a constant, and 13 as much higher. The largest fall was 25 kJ/mol. Of 925 searches of outer waters on ions that had several, 1 ended over 25 kJ/mol above their middle one, or the lower of two. Such a stray is left out, but wouldn't be noticed in a complex with a ligand, which nearly always has only one. In 189 reactions with no outer waters, ωB97M-V/def2-QZVPPD was 2.9 kJ/mol from the main method on average (4.2% of their free energies' mean size). In 189 reactions with no outer waters, ωB97M-V by Psi4 was 0.9 kJ/mol from the main method on average (1.3% of their free energies' mean size).", "runs": "The runs below include those on rival forms, whose warnings needn't apply to the forms that are used."}, "results": [{"model": "with 12 outer waters", "equation": "[Fe(NO₃)(H₂O)₅]²⁺ + NO₃⁻ ⇌ [Fe(NO₃)₂(H₂O)₄]⁺ + H₂O", "known_error": "Against 553 binding constants that were measured, or follow from measured constants, ωB97M-V's values with 12 outer waters were 2.5 powers of ten off on average (50% of their mean size), with a mean error of +1.8. The other methods' average misses were: PBE0-D3(BJ) 3.3, r²SCAN-D4 2.9, CCSD(T) 2.5 (on 131). Between like-charged cases that differ only in the ion or the ligand, the 2741 changes were off by 67% of their measured mean size, and 92% of the 1754 of a power of ten or more had the right sign. Within one oxidation state, the 2708 changes were off by 67% of their measured mean size, and 92% of the 1736 of a power of ten or more had the right sign. The check of ωB97M-V, whose marks were 2 powers of ten, 50% and 85%, was missed. For the 270 with a ligand that we class, like this one, as binding by one donor, the mean error was +0.3, with a standard deviation of 1.9. For the 137 with this case's charges, the mean error was +1.3, with a standard deviation of 2.0. For the 19 with this ion, the mean error was +2.4, with a standard deviation of 4.2. For the 27 with this ligand, the mean error was +0.6, with a standard deviation of 1.5.", "scatter": "Independent searches of one solute's outer waters scatter by about 6 kJ/mol, which here is a standard deviation of about 1.5 in the value.", "log₁₀ K of binding": {"ωB97M-V": -3.5, "PBE0-D3(BJ)": -1.9, "r²SCAN-D4": -3.1}, "agreement": "The 3 methods agree in sign, and span 1.6, or 46% of ωB97M-V's value. They share the structures and the model of the water, whose errors aren't in that spread."}, {"model": "with no outer waters", "equation": "[Fe(NO₃)(H₂O)₅]²⁺ + NO₃⁻ ⇌ [Fe(NO₃)₂(H₂O)₄]⁺ + H₂O", "known_error": "Against 553 binding constants that were measured, or follow from measured constants, ωB97M-V's values with no outer waters were 9.3 powers of ten off on average (185% of their mean size), with a mean error of +9.3. The other methods' average misses were: PBE0-D3(BJ) 10.0, r²SCAN-D4 10.1, LC-ωPBE-D3(BJ) 10.4, CCSD(T) 9.1 (on 188). Between like-charged cases that differ only in the ion or the ligand, the 2741 changes were off by 121% of their measured mean size, and 93% of the 1754 of a power of ten or more had the right sign. Within one oxidation state, the 2708 changes were off by 120% of their measured mean size, and 93% of the 1736 of a power of ten or more had the right sign. The check of ωB97M-V, whose marks were 2 powers of ten, 50% and 85%, was missed. For the 270 with a ligand that we class, like this one, as binding by one donor, the mean error was +6.9, with a standard deviation of 5.1. For the 137 with this case's charges, the mean error was +7.7, with a standard deviation of 4.2. For the 19 with this ion, the mean error was +18.2, with a standard deviation of 9.7. For the 27 with this ligand, the mean error was +2.0, with a standard deviation of 1.7.", "log₁₀ K of binding": {"ωB97M-V": 1.8, "PBE0-D3(BJ)": 2.7, "r²SCAN-D4": 2.5, "LC-ωPBE-D3(BJ)": 1.9}, "agreement": "The 4 methods agree in sign, and span 0.9, or 50% of ωB97M-V's value. They share the structures and the model of the water, whose errors aren't in that spread.", "in_another_continuum": {"ωB97M-V in C-PCM": 4.6}}], "free_energy's_parts_kJ_per_mol": {"ωB97M-V energy in a vacuum": -778.9, "ωB97M-V SMD solvation": 755.6, "B3LYP-D4 nuclear motion, with spin and symmetry": 13.1, "total with no outer waters": -10.1, "ωB97M-V change to the model with outer waters": 30.2, "total with 12 outer waters": 20.1}, "species": [{"species": "[Fe(NO₃)(H₂O)₅]²⁺", "spin": "sextet", "spins_tried": ["sextet"], "ωB97M-V_⟨S²⟩": 8.755, "coordination_number": 7, "shape": "pentagonal bipyramidal", "opposite_each_other": ["H₂O and H₂O", "H₂O and H₂O", "H₂O and O of NO₃"], "bonds_to_the_centre": [{"donor": "O of NO₃", "B3LYP-D4_lengths_Å": [2.184, 2.199], "ωB97M-V_bond_orders": [0.25, 0.24]}, {"donor": "H₂O", "B3LYP-D4_lengths_Å": [2.036, 2.036, 2.092, 2.096, 2.145], "ωB97M-V_bond_orders": [0.26, 0.26, 0.24, 0.24, 0.21]}], "ωB97M-V_charges_e": {"Fe": 1.95, "NO₃": -0.68, "H₂O, on average": 0.15}, "ωB97M-V_spin_on_the_centre": 4.36, "most_positive_proton": {"on": "O", "ωB97M-V_charge_e": 0.457, "B3LYP-D4_bond_length_Å": 0.974}, "ωB97M-V_levels_eV": {"highest filled": -11.53, "lowest empty": -2.338}, "ωB97M-V_dipole_D": 19.76, "ωB97M-V_SMD_solvation_energy_kJ_per_mol": -987.9, "B3LYP-D4_zero_point_energy_kJ_per_mol": 369.7, "symmetry_number": 2, "searched": {"relaxations by the learned potential": 704, "constitutions ranked by DFT": 48, "forms that DFT began to relax": 20}, "other_forms": [{"form": "[Fe(NO₃)(H₂O)₅]²⁺", "spin": "sextet", "shape": "octahedral", "donors": {"O of NO₃": 1, "H₂O": 5}, "free_energy_above_it_with_no_outer_waters_kJ_per_mol": {"ωB97M-V": 3.8, "PBE0-D3(BJ)": 0.4, "r²SCAN-D4": 9.6, "LC-ωPBE-D3(BJ)": 0.8}}, {"form": "[Fe(NO₃)(H₂O)₅]²⁺", "spin": "sextet", "shape": "octahedral", "donors": {"O of NO₃": 1, "H₂O": 5}, "free_energy_above_it_with_no_outer_waters_kJ_per_mol": {"ωB97M-V": 4.4, "PBE0-D3(BJ)": 0.8, "r²SCAN-D4": 10.0, "LC-ωPBE-D3(BJ)": 1.5}}, {"form": "[Fe(NO₃)(H₂O)₄]²⁺", "spin": "sextet", "shape": "octahedral", "donors": {"O of NO₃": 2, "H₂O": 4}, "free_energy_above_it_with_no_outer_waters_kJ_per_mol": {"ωB97M-V": 17.9, "PBE0-D3(BJ)": 13.5, "r²SCAN-D4": 21.9, "LC-ωPBE-D3(BJ)": 11.3}}], "forms_compared_with_outer_waters": {"about": "Each is from its own search, and as DFT left it. Their free energies are by ωB97M-V and the learned potential's vibrations, and are unsure by about 10 kJ/mol. ", "forms": [{"form": "[Fe(NO₃)(H₂O)₅]²⁺", "spin": "sextet", "shape": "pentagonal bipyramidal", "donors": {"O of NO₃": 2, "H₂O": 5}, "free_energy_kJ_per_mol": 0}, {"form": "[Fe(NO₃)(H₂O)₅]²⁺", "spin": "sextet", "shape": "octahedral", "donors": {"O of NO₃": 1, "H₂O": 5}, "free_energy_kJ_per_mol": 12}]}, "its_clusters_with_outer_waters": [{"hydrogen_bonds_given_to_the_outer_waters": 10, "hydrogen_bonds_taken_from_them": 1, "ωB97M-V_charge_on_them_e": 0.87, "B3LYP-D4_bonds_to_the_centre_Å": {"O of NO₃": [2.218, 2.379], "H₂O": [2.013, 2.015, 2.067, 2.089, 2.096]}, "ωB97M-V_chemical_potential_less_that_with_no_outer_waters_kJ_per_mol": -74.9}]}, {"species": "NO₃⁻", "spin": "singlet", "ωB97M-V_most_negative_donor's_charge_e": -0.6, "ωB97M-V_levels_eV": {"highest filled": -9.76, "lowest empty": 1.329}, "ωB97M-V_dipole_D": 0.0, "ωB97M-V_SMD_solvation_energy_kJ_per_mol": -255.6, "B3LYP-D4_zero_point_energy_kJ_per_mol": 36.6, "symmetry_number": 6, "searched": {"relaxations by the learned potential": 132, "constitutions ranked by DFT": 1, "forms that DFT began to relax": 1}, "its_clusters_with_outer_waters": [{"hydrogen_bonds_given_to_the_outer_waters": 0, "hydrogen_bonds_taken_from_them": 5, "ωB97M-V_charge_on_them_e": -0.22, "ωB97M-V_chemical_potential_less_that_with_no_outer_waters_kJ_per_mol": 8.0}, {"hydrogen_bonds_given_to_the_outer_waters": 0, "hydrogen_bonds_taken_from_them": 5, "ωB97M-V_charge_on_them_e": -0.22, "ωB97M-V_chemical_potential_less_that_with_no_outer_waters_kJ_per_mol": 6.3}, {"hydrogen_bonds_given_to_the_outer_waters": 0, "hydrogen_bonds_taken_from_them": 6, "ωB97M-V_charge_on_them_e": -0.24, "ωB97M-V_chemical_potential_less_that_with_no_outer_waters_kJ_per_mol": 8.5}]}, {"species": "[Fe(NO₃)₂(H₂O)₄]⁺", "spin": "sextet", "spins_tried": ["sextet"], "ωB97M-V_⟨S²⟩": 8.755, "coordination_number": 6, "shape": "octahedral", "opposite_each_other": ["H₂O and H₂O", "H₂O and O of NO₃", "H₂O and O of NO₃"], "bonds_to_the_centre": [{"donor": "O of NO₃", "B3LYP-D4_lengths_Å": [2.002, 2.002], "ωB97M-V_bond_orders": [0.32, 0.33]}, {"donor": "H₂O", "B3LYP-D4_lengths_Å": [2.04, 2.051, 2.063, 2.078], "ωB97M-V_bond_orders": [0.27, 0.25, 0.24, 0.23]}], "ωB97M-V_charges_e": {"Fe": 1.97, "NO₃, on average": -0.73, "H₂O, on average": 0.12}, "ωB97M-V_spin_on_the_centre": 4.37, "most_positive_proton": {"on": "O", "ωB97M-V_charge_e": 0.454, "B3LYP-D4_bond_length_Å": 0.974}, "ωB97M-V_levels_eV": {"highest filled": -11.056, "lowest empty": -2.339}, "ωB97M-V_dipole_D": 21.57, "ωB97M-V_SMD_solvation_energy_kJ_per_mol": -457.0, "B3LYP-D4_zero_point_energy_kJ_per_mol": 345.5, "symmetry_number": 2, "searched": {"relaxations by the learned potential": 1056, "constitutions ranked by DFT": 64, "forms that DFT began to relax": 21}, "other_forms": [{"form": "[Fe(NO₃)₂(H₂O)₃]⁺", "spin": "sextet", "shape": "pentagonal bipyramidal", "donors": {"O of NO₃": 4, "H₂O": 3}, "free_energy_above_it_with_no_outer_waters_kJ_per_mol": {"ωB97M-V": -21.0, "PBE0-D3(BJ)": -17.2, "r²SCAN-D4": -24.8, "LC-ωPBE-D3(BJ)": -22.0}}, {"form": "[Fe(NO₃)₂(H₂O)₄]⁺", "spin": "sextet", "shape": "dodecahedral", "donors": {"O of NO₃": 4, "H₂O": 4}, "free_energy_above_it_with_no_outer_waters_kJ_per_mol": {"ωB97M-V": 2.0, "PBE0-D3(BJ)": 11.5, "r²SCAN-D4": -5.5, "LC-ωPBE-D3(BJ)": 9.4}}], "B3LYP-D4_harmonic_wavenumbers_cm⁻¹": "53i 27 37 48 60 86 94 106 148 157 159 171 173 179 189 202 212 256 280 323 334 348 363 395 408 435 449 559 578 659 669 698 704 751 760 774 786 815 816 1037 1059 1298 1316 1510 1511 1569 1574 1575 1582 3460 3463 3712 3721 3757 3763 3790 3800", "B3LYP-D4_atoms_Å": "Fe 0.000 0.000 0.000; O 1.801 0.838 -0.248; N 3.005 0.423 0.027; O 3.871 1.269 0.165; O 3.216 -0.790 0.121; O -2.314 2.145 -0.990; N -1.844 2.399 0.122; O -0.765 1.779 0.508; O -2.322 3.220 0.886; O -0.557 0.322 -1.936; O 0.807 -1.814 -0.513; O -1.820 -0.961 0.287; O 0.374 -0.327 2.003; H -1.873 -1.612 1.008; H -0.309 -0.057 2.643; H 1.776 -1.794 -0.326; H -0.814 -0.450 -2.470; H -1.306 0.965 -1.945; H 0.435 -2.611 -0.097; H -2.231 -1.371 -0.494; H 0.665 -1.219 2.258", "forms_compared_with_outer_waters": {"about": "Each is from its own search, and as DFT left it. Their free energies are by ωB97M-V and the learned potential's vibrations, and are unsure by about 10 kJ/mol. ", "forms": [{"form": "[Fe(NO₃)₂(H₂O)₄]⁺", "spin": "sextet", "shape": "octahedral", "donors": {"O of NO₃": 2, "H₂O": 4}, "free_energy_kJ_per_mol": 0}, {"form": "[Fe(NO₃)₂(H₂O)₃]⁺", "spin": "sextet", "shape": "pentagonal bipyramidal", "donors": {"O of NO₃": 4, "H₂O": 3}, "free_energy_kJ_per_mol": 3}]}, "its_clusters_with_outer_waters": [{"hydrogen_bonds_given_to_the_outer_waters": 7, "hydrogen_bonds_taken_from_them": 4, "ωB97M-V_charge_on_them_e": 0.56, "B3LYP-D4_bonds_to_the_centre_Å": {"O of NO₃": [2.056, 2.075], "H₂O": [1.989, 1.99, 2.024, 2.082]}, "ωB97M-V_chemical_potential_less_that_with_no_outer_waters_kJ_per_mol": -46.2}], "the_first_cluster's_B3LYP-D4_atoms_Å": "Fe 0.000 0.000 0.000; O 1.597 1.079 -0.717; N 2.818 1.121 -0.296; O 3.605 1.827 -0.920; O 3.138 0.466 0.697; O -0.476 3.282 -1.463; N -0.461 2.965 -0.283; O -0.984 1.825 0.068; O 0.000 3.686 0.606; O -0.514 -0.216 -1.946; O 1.078 -1.775 -0.142; O -1.689 -0.955 0.439; O 0.437 0.171 1.934; H -2.032 -1.127 1.382; H 0.145 0.999 2.415; H 1.445 -2.237 0.681; H -1.435 -0.536 -2.131; H 0.129 -0.525 -2.660; H 0.564 -2.448 -0.620; H -2.375 -1.091 -0.268; H 0.389 -0.599 2.574; O 0.302 -1.901 3.563; H 0.640 -1.738 4.457; H 0.994 -2.433 3.098; O 3.230 -1.507 -1.986; H 3.687 -2.354 -2.103; H 2.591 -1.660 -1.258; O -2.859 1.233 3.538; H -3.184 1.494 4.413; H -2.020 1.733 3.401; O 2.134 -3.009 1.906; H 2.203 -3.965 1.757; H 3.065 -2.655 1.886; O -0.405 2.399 3.069; H -0.282 2.996 2.298; H 0.111 2.781 3.796; O 1.243 -0.906 -3.751; H 1.000 -1.690 -4.267; H 2.027 -1.178 -3.209; O -3.746 1.601 -0.879; H -2.805 1.732 -0.660; H -4.164 1.417 -0.002; O 4.558 -1.881 1.605; H 4.293 -1.023 1.223; H 5.055 -1.654 2.407; O -4.938 -2.480 -3.044; H -5.038 -3.349 -2.623; H -4.701 -2.682 -3.963; O -4.829 1.046 1.592; H -4.124 1.142 2.274; H -5.077 0.109 1.626; O -2.399 -1.395 2.873; H -2.557 -0.487 3.228; H -1.530 -1.668 3.233; O -3.097 -0.880 -1.786; H -3.761 -1.452 -2.240; H -3.516 -0.004 -1.592"}], "run_times": ["a search by a learned potential (OrbMol-v2, with a cheap continuum), with single points by B3LYP-D4 in C-PCM water in PySCF, 3 runs (3 to 23 atoms): 18 to 424 s each on 8 vCPUs (AMD EPYC, Intel Xeon).", "relaxation of the likeliest forms by B3LYP-D4 in C-PCM water, in PySCF, 5 runs (21 to 23 atoms): 236 to 977 s each on 16 vCPUs (AMD EPYC, Intel Xeon).", "a search by a learned potential (OrbMol-v2, with a cheap continuum), with single points and forces by B3LYP-D4 in C-PCM water in PySCF, 2 runs (23 atoms): 624 to 1,120 s each on 8 vCPUs (AMD EPYC).", "relaxation of the likeliest forms by B3LYP-D4 in C-PCM water, in PySCF, 2 runs (20 atoms): 1,051 to 1,377 s each on 8 vCPUs (AMD EPYC, Intel Xeon).", "a search by a learned potential (OrbMol-v2, with a cheap continuum and a closed-shell stand-in for the centre), with single points and forces by B3LYP-D4 in C-PCM water in PySCF (23 atoms): 375 s on 8 vCPUs (Intel Xeon).", "relaxation of the likeliest forms by B3LYP-D4 in C-PCM water, in PySCF, 2 runs (3 to 4 atoms): 17 to 21 s each on 4 vCPUs (AMD EPYC).", "vibrations by B3LYP-D4 in C-PCM water, in PySCF, 2 runs (3 to 4 atoms): 5 to 14 s each on 4 vCPUs (AMD EPYC, Intel Xeon).", "def2-TZVPD single points in PySCF, in four functionals in SMD water, and in ωB97M-V also in C-PCM and a vacuum, 19 runs (3 to 23 atoms): 11 to 1,956 s each on 4 vCPUs (AMD EPYC, Intel Xeon).", "vibrations by B3LYP-D4 in C-PCM water, in PySCF, 7 runs (17 to 21 atoms): 345 to 915 s each on 16 vCPUs (AMD EPYC, Intel Xeon).", "a search of outer waters by a learned potential (OrbMol-v2, with a cheap continuum), 7 runs (40 to 57 atoms): 620 to 1,316 s each on 32 vCPUs (AMD EPYC, Intel Xeon).", "relaxation with outer waters by B3LYP-D4 in C-PCM water, in PySCF, 4 runs (54 to 57 atoms): 895 to 1,633 s each on 32 vCPUs (AMD EPYC, Intel Xeon).", "def2-TZVPD single points in PySCF, in three functionals in SMD water, 4 runs (54 to 57 atoms): 1,099 to 1,780 s each on 32 vCPUs (AMD EPYC).", "vibrations with outer waters by B3LYP-D4 in C-PCM water, in PySCF, 12 runs (40 to 57 atoms): 1,091 to 2,407 s each on 32 vCPUs (AMD EPYC, Intel Xeon).", "relaxation with outer waters by B3LYP-D4 in C-PCM water, in PySCF, 3 runs (40 atoms): 320 to 703 s each on 16 vCPUs (AMD EPYC, Intel Xeon).", "def2-TZVPD single points in PySCF, in three functionals in SMD water, 3 runs (40 atoms): 1,095 to 1,129 s each on 8 vCPUs (Intel Xeon).", "a search by a learned potential (OrbMol-v2, with a cheap continuum), with single points by B3LYP-D4 in C-PCM water in PySCF (24 atoms): 362 s on 16 vCPUs (Intel Xeon).", "a search by a learned potential (OrbMol-v2, with a cheap continuum), with single points and forces by B3LYP-D4 in C-PCM water in PySCF, 2 runs (21 to 24 atoms): 434 to 455 s each on 16 vCPUs (Intel Xeon).", "a search by a learned potential (OrbMol-v2, with a cheap continuum and a closed-shell stand-in for the centre), with single points and forces by B3LYP-D4 in C-PCM water in PySCF (21 atoms): 432 s on 16 vCPUs (AMD EPYC)."]}